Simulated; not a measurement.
{"formula": "Sr2CaBiN", "space_group": "P4/mmm", "property": "electronic permittivity and Born charges", "method": {"name": "HSE06 perturbation theory, with the ions held, on the structure from r²SCAN+rVV10", "program": "dft", "known_error": "In our tests of HSE06 on 19 crystals without moments, the electronic permittivity was typically 2% from the measured one, and at worst 35% too low."}, "notes": ["The indices and the reflectance, at normal incidence, hold well below the gap and above the vibrations, and the polarisability is by Clausius and Mossotti's relation. A single permittivity is a mean over directions, and the single index and the reflectance follow from the mean electronic permittivity. The principal indices are listed lowest first, and the birefringence is their spread.", "Tensors have x along a and y in the plane of a and b, and a Born tensor is that of the atom at its site's listed position, with a row for each direction of the field.", "The structure's stability wasn't tested in HSE06.", "The remaining notes are on the crystal's structure and ground state.", "The ground state's two gaps alone don't show whether spin–orbit coupling has inverted the bands.", "Without spin–orbit coupling, the gap in r²SCAN+rVV10 of a compound of Pb, Bi or Po can be far wider than the real one, as it is in PbTe and Bi₂Te₃.", "With spin–orbit coupling a gap in r²SCAN+rVV10 is usually too narrow, unless the bands are inverted, so it needn't be nearer the real one than the gap without."], "caution": "Some of these results are doubtful; see the notes after them.", "values": {"electronic_permittivity": 9.27, "refractive_index": 3.04, "principal_refractive_indices": [2.925, 3.103, 3.103], "birefringence": 0.178, "reflectance_below_the_gap": 0.256, "electronic_polarisability_Å3_per_formula_unit": 23.2, "electronic_permittivity_tensor": [[9.63, 0, 0], [0, 9.63, 0], [0, 0, 8.56]], "born_charges_e": [{"site": "Sr", "mean": 2.38, "tensor": [[2.63, 0, 0], [0, 2.25, 0], [0, 0, 2.26]]}, {"site": "Ca", "mean": 2.64, "tensor": [[2.72, 0, 0], [0, 2.72, 0], [0, 0, 2.48]]}, {"site": "Bi", "mean": -3.1, "tensor": [[-3.21, 0, 0], [0, -3.21, 0], [0, 0, -2.86]]}, {"site": "N", "mean": -4.3, "tensor": [[-4.39, 0, 0], [0, -4.39, 0], [0, 0, -4.13]]}]}, "structure": {"cell": {"a": 5.196, "c": 4.903}, "sites": [["Sr", "2e", 0, 0.5, 0.5], ["Ca", "1a", 0, 0, 0], ["Bi", "1c", 0.5, 0.5, 0], ["N", "1b", 0, 0, 0.5]], "relaxed_in": "r²SCAN+rVV10", "starting_structure": "a calculated one from the Alexandria database"}, "ground_state": {"method": "r²SCAN+rVV10", "program": "dft", "energy_above_hull_meV_per_atom": 16, "magnetic_order": "none"}, "notes_on_the_results": {"notes": ["Where the gap without exact exchange is narrow or closed, as it is here, HSE06's electronic permittivity can be far off.", "Spin–orbit coupling more than halves the gap in r²SCAN+rVV10, so these values, which leave it out, may be far off."]}, "run_times": {"this_property": ["HSE06 single point (5 atoms, 54 k-points): 8 s on 16 vCPUs (AMD EPYC).", "HSE06 DFPT permittivity and Born charges with their ground state (5 atoms, 54 k-points, 768-point non-uniform k-mesh for the field's response in a reduced basis, 3×3×3 k-mesh for the exact exchange in that response): 5.7 min on 32 vCPUs (AMD EPYC).", "Together these used 3.0 vCPU-hours."]}}